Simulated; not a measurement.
{"formula": "C14H14N6O", "space_group": "Cc", "property": "spin–orbit splittings at the band edges", "method": {"name": "r²SCAN with spin–orbit coupling", "program": "dft", "known_error": "In our tests on 11 semiconductors with no atom heavier than tellurium, r²SCAN's split-off energies were typically 5% under the measured ones (in Carrier and Wei, arXiv:cond-mat/0403409), while its gaps are usually too narrow, and its spin splittings have had only one test against measurement (Sakano et al., arXiv:1205.3005)."}, "notes": ["The bands, and so the gap, were made self-consistent with spin–orbit coupling, with no atom moved.", "Coordinates of k are in the reciprocal axes of the conventional cell.", "The remaining notes are on the crystal's structure and ground state.", "In a crystal of molecules, the gap in r²SCAN+rVV10 was typically 35 to 45% narrower than by G₀W₀ in our tests."], "values": {"r²SCAN_gap_without_the_coupling_eV": 4.87, "r²SCAN_gap_with_the_coupling_eV": 4.87, "valence_top_at": "Γ", "conduction_bottom_at": "zone-boundary point k = (1, 0, 0)", "valence_spin_splitting_meV": 0, "valence_spin_splitting_coefficient_α_eV_Å": "under 0.05", "conduction_spin_splitting_meV": 0, "conduction_spin_splitting_coefficient_α_eV_Å": "under 0.05"}, "structure": {"cell": {"a": 13.181, "b": 12.17, "c": 8.372, "beta": 98.69}, "sites": [["C", "4a", 0, 0.0104, 0], ["C", "4a", 0.0383, 0.3301, 0.2901], ["C", "4a", 0.0652, 0.0362, 0.4391], ["C", "4a", 0.0609, 0.4431, 0.2867], ["C", "4a", 0.1244, 0.2797, 0.8722], ["C", "4a", 0.1275, 0.2618, 0.711], ["C", "4a", 0.1512, 0.4495, 0.224], ["C", "4a", 0.2325, 0.2603, 0.6973], ["C", "4a", 0.2619, 0.6932, 0.6148], ["C", "4a", 0.2688, 0.1003, 0.1401], ["C", "4a", 0.3058, 0.0307, 0.2649], ["C", "4a", 0.3528, 0.3862, 0.1342], ["C", "4a", 0.3556, 0.1, 0.3867], ["C", "4a", 0.4139, 0.4426, 0.5673], ["H", "4a", 0.0181, 0.5109, 0.325], ["H", "4a", 0.061, 0.2853, 0.9393], ["H", "4a", 0.0634, 0.2516, 0.6162], ["H", "4a", 0.1208, 0.0779, 0.3807], ["H", "4a", 0.1975, 0.4818, 0.6976], ["H", "4a", 0.2232, 0.0856, 0.0243], ["H", "4a", 0.2677, 0.2486, 0.59], ["H", "4a", 0.2982, 0.0575, 0.7668], ["H", "4a", 0.3755, 0.4028, 0.2626], ["H", "4a", 0.3875, 0.3669, 0.504], ["H", "4a", 0.3957, 0.0784, 0.5048], ["H", "4a", 0.4156, 0.3435, 0.0886], ["H", "4a", 0.4364, 0.423, 0.6954], ["H", "4a", 0.4734, 0.2103, 0.8302], ["O", "4a", 0.3276, 0.484, 0.0472], ["N", "4a", 0.1094, 0.2698, 0.2343], ["N", "4a", 0.1782, 0.3445, 0.1952], ["N", "4a", 0.2236, 0.2883, 0.9447], ["N", "4a", 0.2912, 0.2761, 0.8394], ["N", "4a", 0.2985, 0.2029, 0.1891], ["N", "4a", 0.3504, 0.2048, 0.3413]], "relaxed_in": "r²SCAN+rVV10", "starting_structure": "a measured one from the Crystallography Open Database"}, "ground_state": {"method": "r²SCAN+rVV10", "program": "dft", "energy_above_hull_meV_per_atom": 360, "magnetic_order": "none"}, "notes_on_the_results": {"notes": ["Without the coupling, neither edge is a threefold level that lies clear of the other bands, so no split-off energy is given.", "Spins at the valence edge: the band's two branches lie within 1 meV of each other. Near Γ they have no splitting that is linear in k, or one with a coefficient under 0.05 eV Å.", "Spins at the conduction edge: the band's two branches lie within 1 meV of each other. Near the zone-boundary point k = (1, 0, 0) they have no splitting that is linear in k, or one with a coefficient under 0.05 eV Å.", "The remaining notes are on the crystal's structure and ground state.", "Its volume ends 5% smaller than in the measured structure from which it began. The calculation leaves out thermal and zero-point expansion."]}, "run_times": {"this_property": ["r²SCAN single point, 2 runs (70 atoms): 14 s (18 k-points) and 15 s (60 k-points) on 16 vCPUs.", "r²SCAN single point with band energies, 2 runs (70 atoms, 18 k-points): 12 s (bands at 17 k-points) and 51 s (bands at 45 k-points) on 16 vCPUs.", "r²SCAN+SOC single point with band energies (70 atoms, 18 k-points, with a search for the band edges over many further k-points): 93 s on 16 vCPUs (AMD EPYC).", "Together these used 49 vCPU-minutes."]}}